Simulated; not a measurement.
{"material": "amorphous Al₀.₇Nd₀.₃O₁.₅ on monolayer WS₂", "family": "amorphous insulators on monolayer channels", "design": {"channel": "WS2", "host": "Al", "guest": "Nd", "share": 0.3, "nitrogen": 0}, "what": "one periodic stack of amorphous Al₀.₇Nd₀.₃O₁.₅ and monolayer WS₂, with two interfaces", "formula": "Al35Nd15W12H8O79S24", "method": "A stack is periodic, with one perfect trigonal prismatic sheet of 12 formula units between the two faces of a film of the insulator. The film was melted and quenched alone by the learned potential PET-MAD, with every mass set to 25 u, and four hydrogens on each face, which extra anions balance (two H₂O in an oxide). Restraints kept it within 21 Å, the anions apart, and each hydrogen on an anion near its face. That potential, with D3's dispersion, laid the sheet on the film and set the stack's height. Then r²SCAN+rVV10 relaxed its atoms for up to about eight steps at Γ, and r²SCAN at one other k-point lined up the sheet and the film's middle by the potentials at their atoms. The insulator's edges are medians over 6 cells of the glass alone, which PET-MAD quenched and r²SCAN relaxed. They are from PBE0 with 1/ε∞ of exact exchange, in one snapshot of PET-MAD's zero-point and 300 K vibrations. The sheet is cut from the 2H crystal, as r²SCAN+rVV10 relaxes that. Its edges are the free sheet's in HSE06, each moved as spin–orbit coupling moves r²SCAN's. The code is our DFT code, but for the crystal, the spin–orbit shifts and the glass's ε∞, which are VASP's.", "check_against_measurements": {"summary": "This method failed its check, against 20 barriers for holes by photoemission on MoS₂ and WS₂ of one or more layers. A change of insulator was 1.31 eV off (root mean square), where 0.5 was allowed and predicting no change gives 1.28. The values were 1.0 eV off, and the worst, one each of TiO₂ and ZnO, 2.5 eV. Three changes of channel on silica were 0.95 eV off, against 0.57. Six conduction edges by internal photoemission were from 0.4 eV too low to 1.4 eV too high. These figures are from before hydrogen was tethered to the anions in the melt. The channel's gap, which the barrier for electrons subtracts, is unchecked, as are the density, the permittivity and the bonds.", "properties": {}}, "known_limit": "Where our DFT code holds a lanthanide's 4f shell in the core, it uses pslibrary's PAW files with an added f projector. That projector was set by agreement with VASP, so a repeat in VASP isn't wholly independent.", "caveats": ["The barriers rest on the dipoles of the film's faces, which the potential and the assumed amount of hydrogen set, and the standard errors leave that out. The potential feels no long-range field, and nothing keeps a film unpolarised. So a stack's barriers are for the film's middle, between faces whose own can differ by 2 eV. An insulator that is grown on a sheet may meet it quite differently, and its screening of the sheet's gap isn't included.", "A stack has a gap if r²SCAN gives it over 0.3 eV at its one k-point. The others are averaged in, and the mean is unsound if they are the majority.", "The learned potential treated Nd as La. DFT has Nd with its 4f shell in the core, so the edges leave out any 4f levels.", "By our own rule, a cell is partly crystallised if its cations' strongest Bragg peak is over half a perfect crystal's. Glassy ones have 0.15 to 0.4 of it, and some lie between.", "The hybrid's gaps of these glasses can miss those of real films by about 2 eV either way. Silica's is 9.9 eV against a measured 8.9 (Afanas'ev and Stesmans, 2000).", "The quick quench leaves defects in some films, such as molecules of water, or silicon with under four anions."], "against_photoemission": "This very pair wasn't compared. In the check's Al₂O₃ on monolayer WS₂, the barrier for holes is 0.32 eV above one group's measured value. This design may miss by another amount.", "this_stack": {"electron_barrier_ev": 2.263, "hole_barrier_ev": 1.978, "r2scan_gap_at_one_k_point_ev": 2.365}, "mean_of_all_stacks": {"electron_barrier_ev": 2.487, "hole_barrier_ev": 1.757, "percent_with_a_gap": 100.0}, "partly_crystallised": false, "strongest_bragg_peak_of_the_cations": 0.205, "closest_pair_across_without_hydrogen": {"atoms": "S–O", "angstrom": 3.04}, "hydrogens_on_no_anion": 0, "oxygens_with_two_or_more_hydrogens": 0, "quench_ps": 14.7, "structure_from_learned_potential": {"lattice_angstrom": [[10.97, 0.0, 0.0], [-5.485, 9.5, 0.0], [0.0, 0.0, 25.176]], "sites_fractional": [["W", 0.1402, 0.6351, 0.0517], ["S", 0.8075, 0.3003, 0.99], ["S", 0.8065, 0.3031, 0.1125], ["W", 0.3078, 0.9681, 0.0528], ["S", 0.9744, 0.6353, 0.9891], ["S", 0.9724, 0.6338, 0.1137], ["W", 0.1401, 0.136, 0.0529], ["S", 0.8079, 0.8032, 0.9892], ["S", 0.804, 0.7985, 0.1115], ["W", 0.3067, 0.4689, 0.0516], ["S", 0.9739, 0.1347, 0.9903], ["S", 0.9728, 0.1354, 0.1143], ["W", 0.4736, 0.8021, 0.0512], ["S", 0.14, 0.468, 0.9896], ["S", 0.1402, 0.4692, 0.114], ["W", 0.4731, 0.3016, 0.0515], ["S", 0.1391, 0.9672, 0.9927], ["S", 0.139, 0.9675, 0.1145], ["W", 0.638, 0.6337, 0.0501], ["S", 0.3047, 0.3004, 0.9899], ["S", 0.3081, 0.3037, 0.114], ["W", 0.8061, 0.9687, 0.0517], ["S", 0.4717, 0.635, 0.9881], ["S", 0.4743, 0.6358, 0.113], ["W", 0.6393, 0.1338, 0.0517], ["S", 0.3066, 0.8028, 0.9895], ["S", 0.3072, 0.8014, 0.1141], ["W", 0.8073, 0.4694, 0.0507], ["S", 0.4722, 0.1336, 0.9902], ["S", 0.4743, 0.1364, 0.1141], ["W", 0.9723, 0.799, 0.0519], ["S", 0.6392, 0.4673, 0.9881], ["S", 0.6409, 0.4695, 0.1126], ["W", 0.9747, 0.3021, 0.0519], ["S", 0.6408, 0.9689, 0.9892], ["S", 0.64, 0.9682, 0.1139], ["O", 0.4741, 0.0005, 0.601], ["O", 0.3487, 0.5888, 0.3403], ["O", 0.8409, 0.0137, 0.3106], ["O", 0.5867, 0.7844, 0.277], ["O", 0.8341, 0.3181, 0.3241], ["O", 0.1825, 0.2338, 0.5765], ["O", 0.9752, 0.0088, 0.6805], ["Al", 0.7954, 0.3867, 0.3801], ["Al", 0.3292, 0.3234, 0.7626], ["O", 0.2415, 0.2218, 0.7002], ["Al", 0.0701, 0.5475, 0.4207], ["Al", 0.912, 0.4467, 0.8353], ["O", 0.5122, 0.4782, 0.2916], ["O", 0.2917, 0.7291, 0.6327], ["Al", 0.5143, 0.6314, 0.3168], ["O", 0.593, 0.1717, 0.7564], ["Nd", 0.3001, 0.8079, 0.3396], ["Al", 0.0689, 0.0583, 0.5411], ["O", 0.924, 0.8317, 0.403], ["Al", 0.7295, 0.8846, 0.5421], ["Al", 0.5955, 0.5146, 0.5126], ["O", 0.8985, 0.9958, 0.5676], ["O", 0.871, 0.9253, 0.2197], ["Nd", 0.925, 0.6818, 0.5091], ["O", 0.5122, 0.3806, 0.7552], ["O", 0.0749, 0.4863, 0.8644], ["Nd", 0.3104, 0.632, 0.829], ["O", 0.622, 0.6983, 0.3749], ["Nd", 0.9563, 0.2227, 0.6167], ["O", 0.3671, 0.7756, 0.5229], ["O", 0.1093, 0.0702, 0.3335], ["O", 0.37, 0.3841, 0.8447], ["Nd", 0.923, 0.0709, 0.4017], ["Al", 0.3, 0.4308, 0.5793], ["O", 0.365, 0.7028, 0.7342], ["O", 0.1804, 0.4815, 0.5507], ["Nd", 0.4929, 0.7009, 0.4484], ["O", 0.808, 0.7241, 0.3013], ["O", 0.5399, 0.0964, 0.4871], ["O", 0.2486, 0.9733, 0.3929], ["Al", 0.1416, 0.5623, 0.6073], ["Al", 0.9169, 0.8279, 0.6938], ["O", 0.8195, 0.1509, 0.6958], ["O", 0.2791, 0.2099, 0.2425], ["O", 0.2632, 0.4399, 0.7602], ["Al", 0.5811, 0.2974, 0.7167], ["O", 0.7096, 0.7162, 0.5265], ["O", 0.1077, 0.3099, 0.3821], ["Nd", 0.6679, 0.0845, 0.3077], ["Al", 0.5785, 0.7449, 0.7404], ["O", 0.6813, 0.9277, 0.4807], ["Al", 0.3793, 0.0363, 0.6475], ["O", 0.4898, 0.2231, 0.6583], ["O", 0.2254, 0.1507, 0.792], ["Nd", 0.299, 0.9525, 0.4813], ["O", 0.2483, 0.0892, 0.8872], ["Al", 0.82, 0.0005, 0.7216], ["O", 0.9042, 0.5841, 0.8021], ["O", 0.8979, 0.4323, 0.4383], ["O", 0.229, 0.4693, 0.6428], ["Nd", 0.3894, 0.0149, 0.8091], ["O", 0.799, 0.2077, 0.5652], ["O", 0.7717, 0.3923, 0.7095], ["O", 0.5746, 0.7049, 0.8106], ["O", 0.4584, 0.878, 0.4143], ["O", 0.4323, 0.5209, 0.5242], ["O", 0.4253, 0.405, 0.6158], ["O", 0.8708, 0.6692, 0.6618], ["O", 0.9537, 0.0802, 0.772], ["O", 0.4678, 0.8701, 0.8461], ["O", 0.5024, 0.5998, 0.6964], ["O", 0.8433, 0.23, 0.2302], ["Al", 0.9214, 0.6491, 0.2991], ["O", 0.2059, 0.778, 0.8091], ["Nd", 0.3738, 0.1933, 0.3268], ["O", 0.875, 0.2862, 0.8004], ["O", 0.7086, 0.4992, 0.5603], ["O", 0.8292, 0.5568, 0.3586], ["O", 0.497, 0.3271, 0.4941], ["Nd", 0.6248, 0.2435, 0.5608], ["Nd", 0.2446, 0.3406, 0.4583], ["O", 0.0661, 0.1282, 0.4774], ["Al", 0.0974, 0.0727, 0.7386], ["O", 0.7745, 0.0191, 0.8595], ["O", 0.0843, 0.7961, 0.3162], ["Al", 0.6109, 0.0221, 0.4465], ["Al", 0.1706, 0.453, 0.3378], ["Al", 0.7679, 0.8493, 0.2776], ["O", 0.6515, 0.9304, 0.7569], ["Al", 0.9199, 0.5424, 0.6797], ["Al", 0.322, 0.5352, 0.7018], ["Al", 0.7692, 0.6733, 0.3807], ["O", 0.7493, 0.8074, 0.7079], ["O", 0.5175, 0.2322, 0.862], ["Al", 0.3064, 0.2273, 0.6345], ["O", 0.0853, 0.6441, 0.5575], ["Al", 0.0519, 0.7297, 0.7753], ["O", 0.7754, 0.4117, 0.8798], ["Al", 0.1979, 0.6291, 0.5095], ["O", 0.0906, 0.9165, 0.522], ["O", 0.0827, 0.6589, 0.7146], ["O", 0.1011, 0.5638, 0.3534], ["Nd", 0.6058, 0.4734, 0.8401], ["Nd", 0.6397, 0.6241, 0.6236], ["Al", 0.92, 0.1533, 0.8292], ["Al", 0.2185, 0.2173, 0.8574], ["O", 0.9316, 0.5435, 0.251], ["Al", 0.6306, 0.8929, 0.8273], ["Al", 0.9382, 0.3954, 0.2676], ["Al", 0.4411, 0.8324, 0.5872], ["Al", 0.081, 0.9121, 0.3632], ["O", 0.3315, 0.9442, 0.7079], ["Al", 0.2677, 0.7665, 0.7], ["O", 0.125, 0.7064, 0.4575], ["O", 0.5947, 0.8202, 0.5925], ["Al", 0.5488, 0.367, 0.4276], ["O", 0.6098, 0.2871, 0.3846], ["O", 0.0353, 0.8728, 0.7482], ["O", 0.7329, 0.1048, 0.3965], ["O", 0.3976, 0.3458, 0.3964], ["O", 0.979, 0.4587, 0.6382], ["Al", 0.7716, 0.2387, 0.7413], ["Nd", 0.0452, 0.1522, 0.255], ["O", 0.6747, 0.5505, 0.4439], ["O", 0.4383, 0.0259, 0.3012], ["O", 0.0962, 0.3872, 0.2746], ["O", 0.0738, 0.2387, 0.8661], ["O", 0.2517, 0.0553, 0.6141], ["O", 0.221, 0.5473, 0.4504], ["H", 0.818, 0.2318, 0.1935], ["H", 0.3386, 0.28, 0.2169], ["H", 0.595, 0.5033, 0.2708], ["H", 0.8571, 0.8714, 0.1877], ["H", 0.0761, 0.3976, 0.872], ["H", 0.7061, 0.3157, 0.8891], ["H", 0.2011, 0.0378, 0.9187], ["H", 0.4427, 0.2005, 0.8883]]}, "structure_after_r2scan": {"lattice_angstrom": [[10.97, 0.0, 0.0], [-5.485, 9.5, 0.0], [0.0, 0.0, 25.176]], "sites_fractional": [["W", 0.1019, 0.6115, 0.0477], ["S", 0.7682, 0.2767, 0.9856], ["S", 0.7696, 0.2788, 0.1096], ["W", 0.269, 0.9446, 0.0482], ["S", 0.9362, 0.6117, 0.985], ["S", 0.9351, 0.6107, 0.1103], ["W", 0.102, 0.112, 0.0475], ["S", 0.769, 0.7781, 0.9849], ["S", 0.7673, 0.7769, 0.1093], ["W", 0.2688, 0.445, 0.0474], ["S", 0.9359, 0.1118, 0.9845], ["S", 0.9362, 0.1133, 0.1092], ["W", 0.4358, 0.7784, 0.0477], ["S", 0.1026, 0.4454, 0.9852], ["S", 0.1022, 0.4446, 0.11], ["W", 0.4357, 0.2779, 0.0474], ["S", 0.1007, 0.9429, 0.9866], ["S", 0.1011, 0.9446, 0.1102], ["W", 0.6014, 0.611, 0.047], ["S", 0.2687, 0.2781, 0.9854], ["S", 0.2691, 0.2785, 0.1099], ["W", 0.7693, 0.9455, 0.0472], ["S", 0.4348, 0.612, 0.9848], ["S", 0.4356, 0.6112, 0.1098], ["W", 0.602, 0.1106, 0.0481], ["S", 0.2689, 0.7785, 0.9854], ["S", 0.269, 0.7777, 0.1103], ["W", 0.7695, 0.4454, 0.0473], ["S", 0.436, 0.1103, 0.986], ["S", 0.4356, 0.1119, 0.1104], ["W", 0.9345, 0.7764, 0.0479], ["S", 0.6025, 0.4448, 0.9846], ["S", 0.6023, 0.4451, 0.1096], ["W", 0.9363, 0.2784, 0.0471], ["S", 0.6024, 0.9452, 0.9851], ["S", 0.603, 0.9444, 0.1103], ["O", 0.5167, 0.0066, 0.6079], ["O", 0.354, 0.6024, 0.3477], ["O", 0.8371, 0.0195, 0.3147], ["O", 0.5841, 0.802, 0.2797], ["O", 0.8373, 0.3329, 0.3283], ["O", 0.1818, 0.2297, 0.5759], ["O", 0.0008, 0.0096, 0.6783], ["Al", 0.7914, 0.4096, 0.3793], ["Al", 0.3531, 0.3243, 0.7496], ["O", 0.2649, 0.2145, 0.6933], ["Al", 0.0682, 0.5593, 0.4234], ["Al", 0.9329, 0.4512, 0.8347], ["O", 0.5042, 0.4918, 0.2894], ["O", 0.303, 0.7393, 0.6339], ["Al", 0.5163, 0.6457, 0.3174], ["O", 0.6191, 0.1744, 0.7587], ["Nd", 0.2986, 0.8195, 0.3437], ["Al", 0.056, 0.0542, 0.5399], ["O", 0.9169, 0.8369, 0.4063], ["Al", 0.7242, 0.8728, 0.5427], ["Al", 0.5964, 0.5141, 0.5158], ["O", 0.8889, 0.0047, 0.5665], ["O", 0.8676, 0.971, 0.2172], ["Nd", 0.926, 0.6713, 0.5165], ["O", 0.5352, 0.3836, 0.7565], ["O", 0.1012, 0.4952, 0.8613], ["Nd", 0.3335, 0.6423, 0.8248], ["O", 0.6257, 0.7041, 0.3754], ["Nd", 0.9566, 0.2348, 0.6099], ["O", 0.3683, 0.7786, 0.5256], ["O", 0.1051, 0.0744, 0.3415], ["O", 0.3965, 0.4012, 0.8601], ["Nd", 0.917, 0.0695, 0.4042], ["Al", 0.3145, 0.4426, 0.5781], ["O", 0.3801, 0.7098, 0.7341], ["O", 0.1836, 0.48, 0.5521], ["Nd", 0.4763, 0.6938, 0.4443], ["O", 0.8133, 0.7408, 0.2799], ["O", 0.5291, 0.0881, 0.49], ["O", 0.2451, 0.9746, 0.3981], ["Al", 0.1579, 0.5687, 0.6107], ["Al", 0.9408, 0.8299, 0.6931], ["O", 0.8421, 0.1555, 0.6928], ["O", 0.2777, 0.2281, 0.2539], ["O", 0.292, 0.4424, 0.7583], ["Al", 0.6143, 0.306, 0.72], ["O", 0.7241, 0.7124, 0.5324], ["O", 0.1013, 0.3126, 0.3831], ["Nd", 0.6725, 0.0996, 0.3148], ["Al", 0.6097, 0.7499, 0.7403], ["O", 0.667, 0.9093, 0.4818], ["Al", 0.424, 0.0579, 0.6495], ["O", 0.5431, 0.241, 0.659], ["O", 0.2557, 0.1701, 0.7891], ["Nd", 0.2909, 0.9487, 0.4876], ["O", 0.2571, 0.0868, 0.8842], ["Al", 0.847, 0.0066, 0.7182], ["O", 0.93, 0.5939, 0.8047], ["O", 0.8912, 0.4636, 0.4385], ["O", 0.2586, 0.4857, 0.642], ["Nd", 0.415, 0.0225, 0.8087], ["O", 0.8167, 0.2463, 0.5565], ["O", 0.8027, 0.401, 0.7167], ["O", 0.5963, 0.7077, 0.8105], ["O", 0.4493, 0.8757, 0.4161], ["O", 0.4321, 0.5234, 0.5186], ["O", 0.4383, 0.4058, 0.6099], ["O", 0.8872, 0.6679, 0.6616], ["O", 0.9789, 0.0875, 0.7695], ["O", 0.4933, 0.8781, 0.8443], ["O", 0.5236, 0.6028, 0.6982], ["O", 0.848, 0.2383, 0.2371], ["Al", 0.917, 0.6667, 0.2948], ["O", 0.2317, 0.789, 0.8092], ["Nd", 0.3637, 0.1878, 0.3336], ["O", 0.8995, 0.2886, 0.8011], ["O", 0.7125, 0.4941, 0.5622], ["O", 0.8154, 0.5733, 0.354], ["O", 0.5001, 0.3267, 0.4978], ["Nd", 0.6172, 0.242, 0.5609], ["Nd", 0.2341, 0.3408, 0.46], ["O", 0.0638, 0.1247, 0.4766], ["Al", 0.1206, 0.0753, 0.7372], ["O", 0.8016, 0.0196, 0.859], ["O", 0.0806, 0.8035, 0.3199], ["Al", 0.6016, 0.0134, 0.4503], ["Al", 0.1741, 0.4654, 0.3427], ["Al", 0.7657, 0.8666, 0.2733], ["O", 0.6805, 0.9346, 0.7561], ["Al", 0.942, 0.547, 0.6832], ["Al", 0.3457, 0.5484, 0.702], ["Al", 0.7623, 0.6739, 0.3922], ["O", 0.7733, 0.8105, 0.705], ["O", 0.53, 0.2304, 0.8622], ["Al", 0.3099, 0.2265, 0.6242], ["O", 0.0891, 0.6421, 0.5623], ["Al", 0.0747, 0.739, 0.7778], ["O", 0.7883, 0.4083, 0.8768], ["Al", 0.1995, 0.6306, 0.5126], ["O", 0.0807, 0.9113, 0.5291], ["O", 0.1035, 0.6711, 0.716], ["O", 0.1043, 0.5763, 0.3567], ["Nd", 0.6169, 0.4744, 0.8414], ["Nd", 0.6586, 0.6238, 0.6257], ["Al", 0.945, 0.1566, 0.8281], ["Al", 0.2468, 0.232, 0.856], ["O", 0.937, 0.5544, 0.2522], ["Al", 0.6553, 0.8974, 0.8265], ["Al", 0.9428, 0.4088, 0.2718], ["Al", 0.4525, 0.8339, 0.5892], ["Al", 0.0767, 0.9141, 0.3686], ["O", 0.353, 0.9607, 0.7086], ["Al", 0.287, 0.781, 0.7011], ["O", 0.1278, 0.713, 0.4628], ["O", 0.592, 0.7983, 0.5938], ["Al", 0.5419, 0.3647, 0.4311], ["O", 0.6067, 0.297, 0.3841], ["O", 0.0564, 0.8796, 0.7492], ["O", 0.728, 0.1029, 0.4019], ["O", 0.39, 0.3449, 0.4014], ["O", 0.0019, 0.4596, 0.6442], ["Al", 0.7977, 0.2399, 0.7418], ["Nd", 0.0458, 0.1687, 0.2682], ["O", 0.67, 0.5507, 0.4468], ["O", 0.4415, 0.0348, 0.307], ["O", 0.1026, 0.4028, 0.2788], ["O", 0.097, 0.2445, 0.8653], ["O", 0.3198, 0.0827, 0.602], ["O", 0.2136, 0.546, 0.4525], ["H", 0.823, 0.2263, 0.2001], ["H", 0.3452, 0.3224, 0.2422], ["H", 0.5961, 0.5184, 0.2752], ["H", 0.8787, 0.9183, 0.1891], ["H", 0.1033, 0.4068, 0.8682], ["H", 0.7149, 0.3106, 0.8816], ["H", 0.1822, 0.0189, 0.9063], ["H", 0.4603, 0.201, 0.8902]]}, "definitions": "The barrier for holes is the channel's valence edge less the insulator's, and that for electrons is the insulator's conduction edge less the channel's. By our own rule, the glass's valence edge passes over one filled level for every 20 anions, which in oxides usually puts it 0.2 to 0.7 eV under the highest, and with nitrogen can put it further. Its conduction edge passes over up to as many empty levels that are spread over fewer than ten atoms.", "run_times": ["r²SCAN and HSE06 on the channel in our DFT code, 2 runs (3 to 12 atoms): 22 to 28 s each on 16 vCPUs (AMD EPYC, Intel Xeon).", "melt, quench and vibrations of the glass with PET-MAD, 6 runs (115 atoms): 969 to 2,540 s each on 4 vCPUs (AMD EPYC, Intel Xeon).", "r²SCAN relaxation of the glass in our DFT code, 6 runs (115 atoms): 91 to 423 s each on 16 vCPUs (AMD EPYC, Intel Xeon).", "levels of the glass in our DFT code, once with HSE06 and twice with dielectric-dependent PBE0, 6 runs (115 atoms): 174 to 506 s each on 16 vCPUs (AMD EPYC, Intel Xeon).", "melt and quench of the film with PET-MAD, 16 runs (137 atoms): 819 to 2,213 s each on 4 vCPUs (AMD EPYC, Intel Xeon).", "relaxation of the sheet on the film with PET-MAD and D3, 16 runs (173 atoms): 257 to 993 s each on 4 vCPUs (AMD EPYC, Intel Xeon).", "r²SCAN+rVV10 relaxation of the stack in our DFT code, 16 runs (173 atoms): 75 to 126 s each on 16 vCPUs (AMD EPYC, Intel Xeon)."]}